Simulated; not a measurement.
{"material": "amorphous Ti₀.₆Sc₀.₄O₁.₈ on 4H-SiC", "family": "amorphous insulators on GaN and silicon carbide", "design": {"channel": "4H-SiC", "host": "Ti", "guest": "Sc", "share": 0.4, "nitrogen": 0}, "what": "one periodic stack of amorphous Ti₀.₆Sc₀.₄O₁.₈ and 4H-SiC(0001), with two interfaces", "formula": "Sc14Ti21C120H24O75Si120", "method": "Quenched from the melt with the learned potential PET-MAD, and partly relaxed in r²SCAN with the channel's inner planes held. The barriers use this stack's line-up, HSE06 edges for the channel, and dielectric-dependent PBE0 edges for the vibrating glass. The channel is two mirrored halves, whose backs are capped with hydrogen and face each other across a gap.", "check_against_measurements": {"summary": "Barriers for holes were compared with 18 photoemission values from three groups, mostly of simple oxides on GaN. A change of insulator within one group's values was 0.63 eV off, against 1.03 eV for predicting no change, but among the metal oxides alone it was hardly better than predicting no change. Barriers for electrons failed the same check (1.6 eV off, no better than no change), and oxynitrides, the interface's own dipole and the other properties are unchecked.", "properties": {"barrier for holes": {"bar": "missed, with an error in a change of 0.63 eV, where 0.5 was allowed and predicting no change gives 1.03", "least_change_taken_as_resolved": "0.65 eV"}}, "failed": {"barrier for electrons": "an error in a change of 1.63 eV, against a bar of 0.50 and 1.60 for predicting no change"}}, "known_limit": "Against 12 measured cases on GaN and SiC, ten of this method's conduction edges were within about 0.8 eV, as often high as low. MgO's was about 3 eV too low, and that of an oxide of Al and Ti 1.5 eV too high. So a change in the barrier for electrons between insulators was no better than predicting none.", "caveats": ["By our own rule, a cell is partly crystallised if its cations' strongest Bragg peak is over half a perfect crystal's. Glassy ones have 0.15 to 0.4 of it, and some lie between.", "The hybrid's gaps of these glasses can miss those of real films by about 2 eV either way. Silica's is 9.9 eV against a measured 8.9 (Afanas'ev and Stesmans, 2000), and MgO's barriers on GaN are 2.3 eV for holes and 0.1 for electrons, against a measured 1.2 and 2.8 (Supardan and colleagues, 2019)."], "quench_ps": 14.1, "partly_crystallised": false, "strongest_bragg_peak_of_the_cations": 0.323, "barriers_ev": {"electrons": -0.311, "holes": 2.122}, "r2scan_gap_at_one_k_point_ev": 1.498, "largest_force_left_ev_angstrom": 0.092, "structure_from_learned_potential": {"lattice_angstrom": [[9.228, 5.328, 0.0], [-9.228, 5.328, 0.0], [0.0, 0.0, 43.18]], "sites_fractional": [["Si", 0.0043, 0.5037, 0.6346], ["Si", 0.1652, 0.8376, 0.6366], ["Si", 0.0026, 0.0049, 0.6339], ["Si", 0.1675, 0.3353, 0.6361], ["Si", 0.3355, 0.6728, 0.6367], ["Si", 0.338, 0.1709, 0.6367], ["Si", 0.5017, 0.5043, 0.6347], ["Si", 0.6688, 0.839, 0.6348], ["Si", 0.5012, 0.0039, 0.6353], ["Si", 0.6725, 0.3376, 0.6346], ["Si", 0.8378, 0.6703, 0.634], ["Si", 0.8351, 0.1721, 0.6349], ["C", 0.1695, 0.6723, 0.6214], ["C", 0.3333, 0.0019, 0.6213], ["C", 0.1712, 0.1711, 0.6208], ["C", 0.334, 0.5044, 0.6212], ["C", 0.501, 0.8369, 0.6208], ["C", 0.5039, 0.3377, 0.621], ["C", 0.669, 0.671, 0.6203], ["C", 0.835, 0.0049, 0.6204], ["C", 0.6677, 0.1689, 0.62], ["C", 0.8375, 0.503, 0.6199], ["C", 0.0024, 0.8378, 0.6199], ["C", 0.0023, 0.3363, 0.6202], ["Si", 0.1674, 0.6679, 0.577], ["Si", 0.3329, 0.0001, 0.5771], ["Si", 0.1679, 0.1677, 0.5769], ["Si", 0.3331, 0.5008, 0.577], ["Si", 0.4998, 0.8336, 0.5768], ["Si", 0.5004, 0.3339, 0.5769], ["Si", 0.6668, 0.6674, 0.5765], ["Si", 0.8334, 0.0008, 0.5765], ["Si", 0.6666, 0.1668, 0.5765], ["Si", 0.8339, 0.5002, 0.5763], ["Si", 0.0008, 0.8342, 0.5764], ["Si", 0.0004, 0.3337, 0.5766], ["C", 0.1667, 0.5, 0.5619], ["C", 0.3333, 0.8333, 0.5619], ["C", 0.1667, 1.0, 0.5619], ["C", 0.3333, 0.3333, 0.5619], ["C", 0.5, 0.6667, 0.5619], ["C", 0.5, 0.1667, 0.5619], ["C", 0.6667, 0.5, 0.5619], ["C", 0.8333, 0.8333, 0.5619], ["C", 0.6667, 1.0, 0.5619], ["C", 0.8333, 0.3333, 0.5619], ["C", 0.0, 0.6667, 0.5619], ["C", 0.0, 0.1667, 0.5619], ["Si", 0.1667, 0.5, 0.518], ["Si", 0.3333, 0.8333, 0.518], ["Si", 0.1667, 1.0, 0.518], ["Si", 0.3333, 0.3333, 0.518], ["Si", 0.5, 0.6667, 0.518], ["Si", 0.5, 0.1667, 0.518], ["Si", 0.6667, 0.5, 0.518], ["Si", 0.8333, 0.8333, 0.518], ["Si", 0.6667, 1.0, 0.518], ["Si", 0.8333, 0.3333, 0.518], ["Si", 0.0, 0.6667, 0.518], ["Si", 0.0, 0.1667, 0.518], ["C", 0.1667, 0.6667, 0.5034], ["C", 0.3333, 0.0, 0.5034], ["C", 0.1667, 0.1667, 0.5034], ["C", 0.3333, 0.5, 0.5034], ["C", 0.5, 0.8333, 0.5034], ["C", 0.5, 0.3333, 0.5034], ["C", 0.6667, 0.6667, 0.5034], ["C", 0.8333, 0.0, 0.5034], ["C", 0.6667, 0.1667, 0.5034], ["C", 0.8333, 0.5, 0.5034], ["C", 0.0, 0.8333, 0.5034], ["C", 0.0, 0.3333, 0.5034], ["Si", 0.1667, 0.6667, 0.4597], ["Si", 0.3333, 0.0, 0.4597], ["Si", 0.1667, 0.1667, 0.4597], ["Si", 0.3333, 0.5, 0.4597], ["Si", 0.5, 0.8333, 0.4597], ["Si", 0.5, 0.3333, 0.4597], ["Si", 0.6667, 0.6667, 0.4597], ["Si", 0.8333, 0.0, 0.4597], ["Si", 0.6667, 0.1667, 0.4597], ["Si", 0.8333, 0.5, 0.4597], ["Si", 0.0, 0.8333, 0.4597], ["Si", 0.0, 0.3333, 0.4597], ["C", 1.0, 0.5, 0.4453], ["C", 0.1667, 0.8333, 0.4453], ["C", 0.0, 0.0, 0.4453], ["C", 0.1667, 0.3333, 0.4453], ["C", 0.3333, 0.6667, 0.4453], ["C", 0.3333, 0.1667, 0.4453], ["C", 0.5, 0.5, 0.4453], ["C", 0.6667, 0.8333, 0.4453], ["C", 0.5, 1.0, 0.4453], ["C", 0.6667, 0.3333, 0.4453], ["C", 0.8333, 0.6667, 0.4453], ["C", 0.8333, 0.1667, 0.4453], ["Si", 1.0, 0.5, 0.4014], ["Si", 0.1667, 0.8333, 0.4014], ["Si", 0.0, 0.0, 0.4014], ["Si", 0.1667, 0.3333, 0.4014], ["Si", 0.3333, 0.6667, 0.4014], ["Si", 0.3333, 0.1667, 0.4014], ["Si", 0.5, 0.5, 0.4014], ["Si", 0.6667, 0.8333, 0.4014], ["Si", 0.5, 1.0, 0.4014], ["Si", 0.6667, 0.3333, 0.4014], ["Si", 0.8333, 0.6667, 0.4014], ["Si", 0.8333, 0.1667, 0.4014], ["C", 0.1667, 0.6667, 0.3868], ["C", 0.3333, 0.0, 0.3868], ["C", 0.1667, 0.1667, 0.3868], ["C", 0.3333, 0.5, 0.3868], ["C", 0.5, 0.8333, 0.3868], ["C", 0.5, 0.3333, 0.3868], ["C", 0.6667, 0.6667, 0.3868], ["C", 0.8333, 0.0, 0.3868], ["C", 0.6667, 0.1667, 0.3868], ["C", 0.8333, 0.5, 0.3868], ["C", 0.0, 0.8333, 0.3868], ["C", 0.0, 0.3333, 0.3868], ["H", 0.1667, 0.6667, 0.362], ["H", 0.3333, 0.0, 0.362], ["H", 0.1667, 0.1667, 0.362], ["H", 0.3333, 0.5, 0.362], ["H", 0.5, 0.8333, 0.362], ["H", 0.5, 0.3333, 0.362], ["H", 0.6667, 0.6667, 0.362], ["H", 0.8333, 0.0, 0.362], ["H", 0.6667, 0.1667, 0.362], ["H", 0.8333, 0.5, 0.362], ["H", 0.0, 0.8333, 0.362], ["H", 0.0, 0.3333, 0.362], ["Si", 0.0001, 0.5024, 0.0006], ["Si", 0.1671, 0.8372, 0.0005], ["Si", 0.9983, 0.9982, 1.0], ["Si", 0.1701, 0.335, 0.9996], ["Si", 0.3375, 0.669, 0.9995], ["Si", 0.3297, 0.167, 0.0006], ["Si", 0.4996, 0.5023, 0.9994], ["Si", 0.6665, 0.8342, 0.9985], ["Si", 0.5015, 0.0086, 0.9997], ["Si", 0.6645, 0.3337, 0.0018], ["Si", 0.8322, 0.668, 0.9993], ["Si", 0.8353, 0.1718, 0.9994], ["C", 0.1691, 0.6696, 0.0134], ["C", 0.3333, 0.0027, 0.0151], ["C", 0.1636, 0.1657, 0.0148], ["C", 0.3347, 0.5021, 0.0147], ["C", 0.5022, 0.8387, 0.0133], ["C", 0.497, 0.3345, 0.0146], ["C", 0.6659, 0.6684, 0.0142], ["C", 0.8324, 0.0015, 0.0131], ["C", 0.6691, 0.1697, 0.0153], ["C", 0.8326, 0.5022, 0.0147], ["C", 0.9983, 0.8325, 0.0148], ["C", 0.0029, 0.3361, 0.0143], ["Si", 0.1673, 0.6672, 0.0579], ["Si", 0.3334, 0.0006, 0.0585], ["Si", 0.1659, 0.1663, 0.0583], ["Si", 0.3337, 0.5003, 0.0582], ["Si", 0.5007, 0.8344, 0.0577], ["Si", 0.4991, 0.3336, 0.0584], ["Si", 0.6664, 0.667, 0.058], ["Si", 0.8329, 0.0001, 0.0577], ["Si", 0.6672, 0.167, 0.0585], ["Si", 0.8333, 0.5007, 0.0583], ["Si", 0.9995, 0.833, 0.0583], ["Si", 0.0006, 0.3337, 0.0581], ["C", 0.1667, 0.5, 0.0728], ["C", 0.3333, 0.8333, 0.0728], ["C", 0.1667, 1.0, 0.0728], ["C", 0.3333, 0.3333, 0.0728], ["C", 0.5, 0.6667, 0.0728], ["C", 0.5, 0.1667, 0.0728], ["C", 0.6667, 0.5, 0.0728], ["C", 0.8333, 0.8333, 0.0728], ["C", 0.6667, 1.0, 0.0728], ["C", 0.8333, 0.3333, 0.0728], ["C", 0.0, 0.6667, 0.0728], ["C", 0.0, 0.1667, 0.0728], ["Si", 0.1667, 0.5, 0.1166], ["Si", 0.3333, 0.8333, 0.1166], ["Si", 0.1667, 1.0, 0.1166], ["Si", 0.3333, 0.3333, 0.1166], ["Si", 0.5, 0.6667, 0.1166], ["Si", 0.5, 0.1667, 0.1166], ["Si", 0.6667, 0.5, 0.1166], ["Si", 0.8333, 0.8333, 0.1166], ["Si", 0.6667, 1.0, 0.1166], ["Si", 0.8333, 0.3333, 0.1166], ["Si", 0.0, 0.6667, 0.1166], ["Si", 0.0, 0.1667, 0.1166], ["C", 0.1667, 0.6667, 0.1312], ["C", 0.3333, 0.0, 0.1312], ["C", 0.1667, 0.1667, 0.1312], ["C", 0.3333, 0.5, 0.1312], ["C", 0.5, 0.8333, 0.1312], ["C", 0.5, 0.3333, 0.1312], ["C", 0.6667, 0.6667, 0.1312], ["C", 0.8333, 0.0, 0.1312], ["C", 0.6667, 0.1667, 0.1312], ["C", 0.8333, 0.5, 0.1312], ["C", 0.0, 0.8333, 0.1312], ["C", 0.0, 0.3333, 0.1312], ["Si", 0.1667, 0.6667, 0.1749], ["Si", 0.3333, 0.0, 0.1749], ["Si", 0.1667, 0.1667, 0.1749], ["Si", 0.3333, 0.5, 0.1749], ["Si", 0.5, 0.8333, 0.1749], ["Si", 0.5, 0.3333, 0.1749], ["Si", 0.6667, 0.6667, 0.1749], ["Si", 0.8333, 0.0, 0.1749], ["Si", 0.6667, 0.1667, 0.1749], ["Si", 0.8333, 0.5, 0.1749], ["Si", 0.0, 0.8333, 0.1749], ["Si", 0.0, 0.3333, 0.1749], ["C", 1.0, 0.5, 0.1894], ["C", 0.1667, 0.8333, 0.1894], ["C", 0.0, 0.0, 0.1894], ["C", 0.1667, 0.3333, 0.1894], ["C", 0.3333, 0.6667, 0.1894], ["C", 0.3333, 0.1667, 0.1894], ["C", 0.5, 0.5, 0.1894], ["C", 0.6667, 0.8333, 0.1894], ["C", 0.5, 1.0, 0.1894], ["C", 0.6667, 0.3333, 0.1894], ["C", 0.8333, 0.6667, 0.1894], ["C", 0.8333, 0.1667, 0.1894], ["Si", 1.0, 0.5, 0.2332], ["Si", 0.1667, 0.8333, 0.2332], ["Si", 0.0, 0.0, 0.2332], ["Si", 0.1667, 0.3333, 0.2332], ["Si", 0.3333, 0.6667, 0.2332], ["Si", 0.3333, 0.1667, 0.2332], ["Si", 0.5, 0.5, 0.2332], ["Si", 0.6667, 0.8333, 0.2332], ["Si", 0.5, 1.0, 0.2332], ["Si", 0.6667, 0.3333, 0.2332], ["Si", 0.8333, 0.6667, 0.2332], ["Si", 0.8333, 0.1667, 0.2332], ["C", 0.1667, 0.6667, 0.2479], ["C", 0.3333, 0.0, 0.2479], ["C", 0.1667, 0.1667, 0.2479], ["C", 0.3333, 0.5, 0.2479], ["C", 0.5, 0.8333, 0.2479], ["C", 0.5, 0.3333, 0.2479], ["C", 0.6667, 0.6667, 0.2479], ["C", 0.8333, 0.0, 0.2479], ["C", 0.6667, 0.1667, 0.2479], ["C", 0.8333, 0.5, 0.2479], ["C", 0.0, 0.8333, 0.2479], ["C", 0.0, 0.3333, 0.2479], ["H", 0.1667, 0.6667, 0.2726], ["H", 0.3333, 0.0, 0.2726], ["H", 0.1667, 0.1667, 0.2726], ["H", 0.3333, 0.5, 0.2726], ["H", 0.5, 0.8333, 0.2726], ["H", 0.5, 0.3333, 0.2726], ["H", 0.6667, 0.6667, 0.2726], ["H", 0.8333, 0.0, 0.2726], ["H", 0.6667, 0.1667, 0.2726], ["H", 0.8333, 0.5, 0.2726], ["H", 0.0, 0.8333, 0.2726], ["H", 0.0, 0.3333, 0.2726], ["O", 0.6946, 0.5973, 0.7369], ["O", 0.1706, 0.0136, 0.8573], ["Sc", 0.6852, 0.6728, 0.6948], ["Ti", 0.4102, 0.9252, 0.8888], ["O", 0.9372, 0.5424, 0.7248], ["Sc", 0.7264, 0.6414, 0.8597], ["O", 0.1897, 0.335, 0.9623], ["Ti", 0.2704, 0.2094, 0.7502], ["O", 0.9227, 0.2757, 0.7277], ["O", 0.1994, 0.7613, 0.8856], ["O", 0.2786, 0.2535, 0.7927], ["Ti", 0.051, 0.9141, 0.706], ["O", 0.2744, 0.9833, 0.7926], ["O", 0.0091, 0.5049, 0.6729], ["O", 0.1019, 0.0932, 0.7277], ["O", 0.3379, 0.4976, 0.9105], ["O", 0.0037, 0.0097, 0.6717], ["O", 0.4041, 0.5657, 0.7887], ["O", 0.1682, 0.1647, 0.9104], ["Ti", 0.892, 0.349, 0.9364], ["O", 0.5633, 0.0528, 0.7327], ["O", 0.5015, 0.5049, 0.9609], ["O", 0.7458, 0.3573, 0.9132], ["O", 0.6281, 0.8941, 0.845], ["O", 0.8845, 0.8486, 0.8552], ["Sc", 0.9253, 0.1034, 0.7059], ["O", 0.9668, 0.9581, 0.7894], ["Sc", 0.0607, 0.8398, 0.7823], ["Sc", 0.2014, 0.5671, 0.8797], ["Ti", 0.308, 0.3264, 0.9306], ["O", 0.4716, 0.8502, 0.792], ["O", 0.3479, 0.6576, 0.8473], ["O", 0.8407, 0.6713, 0.6714], ["Sc", 0.7524, 0.171, 0.7582], ["O", 0.5643, 0.1281, 0.7899], ["O", 0.4219, 0.9927, 0.8476], ["O", 0.8874, 0.6188, 0.8834], ["Ti", 0.3232, 0.6561, 0.7622], ["Ti", 0.6608, 0.3236, 0.8127], ["O", 0.9669, 0.1164, 0.8489], ["O", 0.215, 0.5444, 0.7298], ["O", 0.3155, 0.1626, 0.9622], ["Ti", 0.477, 0.6701, 0.9307], ["O", 0.0171, 0.8772, 0.9093], ["Sc", 0.541, 0.88, 0.7063], ["Sc", 0.6736, 0.497, 0.933], ["O", 0.8705, 0.8472, 0.7194], ["O", 0.3357, 0.6795, 0.6754], ["Ti", 0.4942, 0.7143, 0.8218], ["O", 0.5057, 0.0092, 0.6736], ["Sc", 0.8501, 0.3995, 0.8704], ["Ti", 0.3216, 0.0796, 0.8304], ["Ti", 0.85, 0.9564, 0.819], ["O", 0.168, 0.3368, 0.6738], ["Ti", 0.0503, 0.7826, 0.8685], ["Ti", 0.4142, 0.9842, 0.7621], ["Sc", 0.5129, 0.1782, 0.7006], ["O", 0.0385, 0.4888, 0.8482], ["Ti", 0.7772, 0.5026, 0.7524], ["O", 0.5321, 0.7113, 0.7292], ["Sc", 0.3245, 0.4889, 0.6995], ["O", 0.5061, 0.039, 0.9628], ["O", 0.3347, 0.0197, 0.9138], ["O", 0.0594, 0.7536, 0.8278], ["O", 0.7556, 0.9934, 0.7354], ["O", 0.4813, 0.3228, 0.9176], ["O", 0.9911, 0.4993, 0.9627], ["O", 0.6699, 0.8238, 0.9597], ["O", 0.6978, 0.7777, 0.8023], ["O", 0.3562, 0.1725, 0.6741], ["O", 0.6998, 0.3178, 0.7297], ["Sc", 0.1471, 0.6801, 0.7078], ["O", 0.3458, 0.8174, 0.7357], ["O", 0.5294, 0.5544, 0.8384], ["O", 0.9941, 0.9799, 0.9618], ["O", 0.11, 0.8324, 0.7357], ["O", 0.8406, 0.1843, 0.6731], ["O", 0.7653, 0.4841, 0.8368], ["O", 0.168, 0.8573, 0.963], ["O", 0.7785, 0.0719, 0.7993], ["O", 0.8422, 0.1899, 0.9616], ["O", 0.5033, 0.5154, 0.673], ["O", 0.1489, 0.8341, 0.6752], ["O", 0.8543, 0.9878, 0.9076], ["Ti", 0.8284, 0.8466, 0.932], ["Ti", 0.8603, 0.3701, 0.7013], ["O", 0.8205, 0.3696, 0.7858], ["O", 0.6673, 0.8418, 0.6731], ["O", 0.5802, 0.0802, 0.9028], ["O", 0.6732, 0.6741, 0.9094], ["O", 0.357, 0.3762, 0.733], ["Ti", 0.1693, 0.99, 0.9362], ["Sc", 0.7206, 0.8013, 0.7556], ["Sc", 0.9955, 0.5513, 0.8078], ["O", 0.1761, 0.6413, 0.7836], ["O", 0.5949, 0.4197, 0.7836], ["O", 0.6569, 0.3322, 0.9641], ["O", 0.4489, 0.7839, 0.905], ["O", 0.6864, 0.333, 0.6727], ["Ti", 0.0115, 0.0405, 0.8794], ["O", 0.706, 0.2163, 0.8428], ["O", 0.8214, 0.6671, 0.9612], ["O", 0.8966, 0.6406, 0.78], ["Ti", 0.5274, 0.1698, 0.9311], ["Ti", 0.4475, 0.4217, 0.8042], ["Ti", 0.6151, 0.0316, 0.8231], ["O", 0.007, 0.3938, 0.9038], ["O", 0.3612, 0.6707, 0.962], ["O", 0.466, 0.2707, 0.8325], ["O", 0.3777, 0.1222, 0.7403]]}, "structure_after_r2scan": {"lattice_angstrom": [[9.228, 5.328, 0.0], [-9.228, 5.328, 0.0], [0.0, 0.0, 43.18]], "sites_fractional": [["Si", 0.0025, 0.5, 0.6346], ["Si", 0.1643, 0.8342, 0.6362], ["Si", 0.0016, 0.002, 0.6333], ["Si", 0.1674, 0.3339, 0.6354], ["Si", 0.3346, 0.6702, 0.6363], ["Si", 0.3366, 0.1679, 0.6359], ["Si", 0.5003, 0.5012, 0.6339], ["Si", 0.6684, 0.8371, 0.6346], ["Si", 0.5002, 0.0011, 0.6346], ["Si", 0.671, 0.3345, 0.6343], ["Si", 0.8382, 0.6696, 0.6341], ["Si", 0.8344, 0.1693, 0.6342], ["C", 0.168, 0.669, 0.6214], ["C", 0.3324, 0.9991, 0.6209], ["C", 0.1699, 0.1687, 0.6206], ["C", 0.3338, 0.5029, 0.6206], ["C", 0.5006, 0.8345, 0.6207], ["C", 0.5031, 0.3352, 0.6206], ["C", 0.6689, 0.6691, 0.6205], ["C", 0.8343, 0.0024, 0.6201], ["C", 0.667, 0.1668, 0.6198], ["C", 0.8364, 0.5015, 0.6202], ["C", 0.0021, 0.8356, 0.6196], ["C", 0.0014, 0.3342, 0.62], ["Si", 0.1671, 0.6672, 0.577], ["Si", 0.3325, 0.9994, 0.5769], ["Si", 0.1676, 0.1672, 0.5768], ["Si", 0.3331, 0.5007, 0.5768], ["Si", 0.4997, 0.8331, 0.5767], ["Si", 0.5004, 0.3334, 0.5767], ["Si", 0.6671, 0.6672, 0.5765], ["Si", 0.8332, 0.0004, 0.5763], ["Si", 0.6666, 0.1665, 0.5763], ["Si", 0.8338, 0.5, 0.5764], ["Si", 0.0008, 0.8337, 0.5762], ["Si", 0.0002, 0.3334, 0.5765], ["C", 0.1667, 0.5, 0.5619], ["C", 0.3333, 0.8333, 0.5619], ["C", 0.1667, 1.0, 0.5619], ["C", 0.3333, 0.3333, 0.5619], ["C", 0.5, 0.6667, 0.5619], ["C", 0.5, 0.1667, 0.5619], ["C", 0.6667, 0.5, 0.5619], ["C", 0.8333, 0.8333, 0.5619], ["C", 0.6667, 1.0, 0.5619], ["C", 0.8333, 0.3333, 0.5619], ["C", 0.0, 0.6667, 0.5619], ["C", 0.0, 0.1667, 0.5619], ["Si", 0.1667, 0.5, 0.518], ["Si", 0.3333, 0.8333, 0.518], ["Si", 0.1667, 1.0, 0.518], ["Si", 0.3333, 0.3333, 0.518], ["Si", 0.5, 0.6667, 0.518], ["Si", 0.5, 0.1667, 0.518], ["Si", 0.6667, 0.5, 0.518], ["Si", 0.8333, 0.8333, 0.518], ["Si", 0.6667, 1.0, 0.518], ["Si", 0.8333, 0.3333, 0.518], ["Si", 0.0, 0.6667, 0.518], ["Si", 0.0, 0.1667, 0.518], ["C", 0.1667, 0.6667, 0.5034], ["C", 0.3333, 0.0, 0.5034], ["C", 0.1667, 0.1667, 0.5034], ["C", 0.3333, 0.5, 0.5034], ["C", 0.5, 0.8333, 0.5034], ["C", 0.5, 0.3333, 0.5034], ["C", 0.6667, 0.6667, 0.5034], ["C", 0.8333, 0.0, 0.5034], ["C", 0.6667, 0.1667, 0.5034], ["C", 0.8333, 0.5, 0.5034], ["C", 0.0, 0.8333, 0.5034], ["C", 0.0, 0.3333, 0.5034], ["Si", 0.1667, 0.6667, 0.4597], ["Si", 0.3333, 0.0, 0.4597], ["Si", 0.1667, 0.1667, 0.4597], ["Si", 0.3333, 0.5, 0.4597], ["Si", 0.5, 0.8333, 0.4597], ["Si", 0.5, 0.3333, 0.4597], ["Si", 0.6667, 0.6667, 0.4597], ["Si", 0.8333, 0.0, 0.4597], ["Si", 0.6667, 0.1667, 0.4597], ["Si", 0.8333, 0.5, 0.4597], ["Si", 0.0, 0.8333, 0.4597], ["Si", 0.0, 0.3333, 0.4597], ["C", 1.0, 0.5, 0.4453], ["C", 0.1667, 0.8333, 0.4453], ["C", 0.0, 0.0, 0.4453], ["C", 0.1667, 0.3333, 0.4453], ["C", 0.3333, 0.6667, 0.4453], ["C", 0.3333, 0.1667, 0.4453], ["C", 0.5, 0.5, 0.4453], ["C", 0.6667, 0.8333, 0.4453], ["C", 0.5, 1.0, 0.4453], ["C", 0.6667, 0.3333, 0.4453], ["C", 0.8333, 0.6667, 0.4453], ["C", 0.8333, 0.1667, 0.4453], ["Si", 1.0, 0.5, 0.4014], ["Si", 0.1667, 0.8333, 0.4014], ["Si", 0.0, 0.0, 0.4014], ["Si", 0.1667, 0.3333, 0.4014], ["Si", 0.3333, 0.6667, 0.4014], ["Si", 0.3333, 0.1667, 0.4014], ["Si", 0.5, 0.5, 0.4014], ["Si", 0.6667, 0.8333, 0.4014], ["Si", 0.5, 1.0, 0.4014], ["Si", 0.6667, 0.3333, 0.4014], ["Si", 0.8333, 0.6667, 0.4014], ["Si", 0.8333, 0.1667, 0.4014], ["C", 0.1667, 0.6667, 0.3868], ["C", 0.3333, 0.0, 0.3868], ["C", 0.1667, 0.1667, 0.3868], ["C", 0.3333, 0.5, 0.3868], ["C", 0.5, 0.8333, 0.3868], ["C", 0.5, 0.3333, 0.3868], ["C", 0.6667, 0.6667, 0.3868], ["C", 0.8333, 0.0, 0.3868], ["C", 0.6667, 0.1667, 0.3868], ["C", 0.8333, 0.5, 0.3868], ["C", 0.0, 0.8333, 0.3868], ["C", 0.0, 0.3333, 0.3868], ["H", 0.1667, 0.6667, 0.362], ["H", 0.3333, 0.0, 0.362], ["H", 0.1667, 0.1667, 0.362], ["H", 0.3333, 0.5, 0.362], ["H", 0.5, 0.8333, 0.362], ["H", 0.5, 0.3333, 0.362], ["H", 0.6667, 0.6667, 0.362], ["H", 0.8333, 0.0, 0.362], ["H", 0.6667, 0.1667, 0.362], ["H", 0.8333, 0.5, 0.362], ["H", 0.0, 0.8333, 0.362], ["H", 0.0, 0.3333, 0.362], ["Si", 0.9974, 0.4979, 0.0002], ["Si", 0.1649, 0.8323, 0.0008], ["Si", 0.9961, 0.9938, 0.9998], ["Si", 0.1676, 0.3305, 0.9996], ["Si", 0.3349, 0.6644, 0.9995], ["Si", 0.3272, 0.1622, 0.0005], ["Si", 0.4974, 0.4979, 0.9995], ["Si", 0.664, 0.8298, 0.9987], ["Si", 0.4991, 0.004, 0.9997], ["Si", 0.6624, 0.3295, 0.0018], ["Si", 0.8299, 0.6636, 0.9993], ["Si", 0.8328, 0.1668, 0.9998], ["C", 0.1668, 0.6651, 0.0133], ["C", 0.3313, 0.9987, 0.015], ["C", 0.1617, 0.1618, 0.0146], ["C", 0.3325, 0.4981, 0.0146], ["C", 0.4998, 0.8347, 0.0131], ["C", 0.495, 0.3304, 0.0144], ["C", 0.664, 0.6646, 0.0141], ["C", 0.8306, 0.9975, 0.0131], ["C", 0.6668, 0.1656, 0.0152], ["C", 0.8309, 0.4985, 0.0145], ["C", 0.9965, 0.8288, 0.0148], ["C", 0.0009, 0.3324, 0.0141], ["Si", 0.1668, 0.6662, 0.0579], ["Si", 0.333, 1.0, 0.0584], ["Si", 0.1655, 0.1655, 0.0583], ["Si", 0.3333, 0.4996, 0.0582], ["Si", 0.5003, 0.8338, 0.0577], ["Si", 0.4986, 0.3328, 0.0583], ["Si", 0.666, 0.6662, 0.058], ["Si", 0.8327, 0.9993, 0.0577], ["Si", 0.6668, 0.1663, 0.0585], ["Si", 0.8329, 0.5, 0.0583], ["Si", 0.9991, 0.8323, 0.0583], ["Si", 0.0004, 0.3331, 0.058], ["C", 0.1667, 0.5, 0.0728], ["C", 0.3333, 0.8333, 0.0728], ["C", 0.1667, 1.0, 0.0728], ["C", 0.3333, 0.3333, 0.0728], ["C", 0.5, 0.6667, 0.0728], ["C", 0.5, 0.1667, 0.0728], ["C", 0.6667, 0.5, 0.0728], ["C", 0.8333, 0.8333, 0.0728], ["C", 0.6667, 1.0, 0.0728], ["C", 0.8333, 0.3333, 0.0728], ["C", 0.0, 0.6667, 0.0728], ["C", 0.0, 0.1667, 0.0728], ["Si", 0.1667, 0.5, 0.1166], ["Si", 0.3333, 0.8333, 0.1166], ["Si", 0.1667, 1.0, 0.1166], ["Si", 0.3333, 0.3333, 0.1166], ["Si", 0.5, 0.6667, 0.1166], ["Si", 0.5, 0.1667, 0.1166], ["Si", 0.6667, 0.5, 0.1166], ["Si", 0.8333, 0.8333, 0.1166], ["Si", 0.6667, 1.0, 0.1166], ["Si", 0.8333, 0.3333, 0.1166], ["Si", 0.0, 0.6667, 0.1166], ["Si", 0.0, 0.1667, 0.1166], ["C", 0.1667, 0.6667, 0.1312], ["C", 0.3333, 0.0, 0.1312], ["C", 0.1667, 0.1667, 0.1312], ["C", 0.3333, 0.5, 0.1312], ["C", 0.5, 0.8333, 0.1312], ["C", 0.5, 0.3333, 0.1312], ["C", 0.6667, 0.6667, 0.1312], ["C", 0.8333, 0.0, 0.1312], ["C", 0.6667, 0.1667, 0.1312], ["C", 0.8333, 0.5, 0.1312], ["C", 0.0, 0.8333, 0.1312], ["C", 0.0, 0.3333, 0.1312], ["Si", 0.1667, 0.6667, 0.1749], ["Si", 0.3333, 0.0, 0.1749], ["Si", 0.1667, 0.1667, 0.1749], ["Si", 0.3333, 0.5, 0.1749], ["Si", 0.5, 0.8333, 0.1749], ["Si", 0.5, 0.3333, 0.1749], ["Si", 0.6667, 0.6667, 0.1749], ["Si", 0.8333, 0.0, 0.1749], ["Si", 0.6667, 0.1667, 0.1749], ["Si", 0.8333, 0.5, 0.1749], ["Si", 0.0, 0.8333, 0.1749], ["Si", 0.0, 0.3333, 0.1749], ["C", 1.0, 0.5, 0.1894], ["C", 0.1667, 0.8333, 0.1894], ["C", 0.0, 0.0, 0.1894], ["C", 0.1667, 0.3333, 0.1894], ["C", 0.3333, 0.6667, 0.1894], ["C", 0.3333, 0.1667, 0.1894], ["C", 0.5, 0.5, 0.1894], ["C", 0.6667, 0.8333, 0.1894], ["C", 0.5, 1.0, 0.1894], ["C", 0.6667, 0.3333, 0.1894], ["C", 0.8333, 0.6667, 0.1894], ["C", 0.8333, 0.1667, 0.1894], ["Si", 1.0, 0.5, 0.2332], ["Si", 0.1667, 0.8333, 0.2332], ["Si", 0.0, 0.0, 0.2332], ["Si", 0.1667, 0.3333, 0.2332], ["Si", 0.3333, 0.6667, 0.2332], ["Si", 0.3333, 0.1667, 0.2332], ["Si", 0.5, 0.5, 0.2332], ["Si", 0.6667, 0.8333, 0.2332], ["Si", 0.5, 1.0, 0.2332], ["Si", 0.6667, 0.3333, 0.2332], ["Si", 0.8333, 0.6667, 0.2332], ["Si", 0.8333, 0.1667, 0.2332], ["C", 0.1667, 0.6667, 0.2479], ["C", 0.3333, 0.0, 0.2479], ["C", 0.1667, 0.1667, 0.2479], ["C", 0.3333, 0.5, 0.2479], ["C", 0.5, 0.8333, 0.2479], ["C", 0.5, 0.3333, 0.2479], ["C", 0.6667, 0.6667, 0.2479], ["C", 0.8333, 0.0, 0.2479], ["C", 0.6667, 0.1667, 0.2479], ["C", 0.8333, 0.5, 0.2479], ["C", 0.0, 0.8333, 0.2479], ["C", 0.0, 0.3333, 0.2479], ["H", 0.1667, 0.6667, 0.2726], ["H", 0.3333, 0.0, 0.2726], ["H", 0.1667, 0.1667, 0.2726], ["H", 0.3333, 0.5, 0.2726], ["H", 0.5, 0.8333, 0.2726], ["H", 0.5, 0.3333, 0.2726], ["H", 0.6667, 0.6667, 0.2726], ["H", 0.8333, 0.0, 0.2726], ["H", 0.6667, 0.1667, 0.2726], ["H", 0.8333, 0.5, 0.2726], ["H", 0.0, 0.8333, 0.2726], ["H", 0.0, 0.3333, 0.2726], ["O", 0.6892, 0.5804, 0.7363], ["O", 0.157, 0.9831, 0.8582], ["Sc", 0.6783, 0.6626, 0.6946], ["Ti", 0.4005, 0.9041, 0.8907], ["O", 0.9276, 0.5209, 0.7254], ["Sc", 0.7144, 0.6159, 0.8594], ["O", 0.1842, 0.3253, 0.9621], ["Ti", 0.2524, 0.194, 0.7473], ["O", 0.9071, 0.2485, 0.7274], ["O", 0.1871, 0.7342, 0.8864], ["O", 0.2605, 0.2403, 0.7888], ["Ti", 0.0315, 0.8908, 0.7043], ["O", 0.2605, 0.958, 0.7929], ["O", 0.0036, 0.4962, 0.6731], ["O", 0.0841, 0.0742, 0.7259], ["O", 0.3319, 0.4821, 0.9108], ["O", 0.996, 0.9977, 0.6711], ["O", 0.3944, 0.5426, 0.7876], ["O", 0.1619, 0.1503, 0.9097], ["Ti", 0.8838, 0.3365, 0.9373], ["O", 0.5479, 0.0359, 0.7312], ["O", 0.4977, 0.4969, 0.9607], ["O", 0.7337, 0.3356, 0.9132], ["O", 0.6168, 0.8617, 0.8451], ["O", 0.8713, 0.8224, 0.8552], ["Sc", 0.8985, 0.0702, 0.7053], ["O", 0.953, 0.9287, 0.7889], ["Sc", 0.0478, 0.8115, 0.7821], ["Sc", 0.1842, 0.5391, 0.8803], ["Ti", 0.2996, 0.3107, 0.9311], ["O", 0.4634, 0.8164, 0.7937], ["O", 0.3304, 0.6201, 0.8474], ["O", 0.8459, 0.6776, 0.6719], ["Sc", 0.7373, 0.1467, 0.7578], ["O", 0.5487, 0.0967, 0.7888], ["O", 0.4096, 0.9566, 0.8483], ["O", 0.8694, 0.5922, 0.884], ["Ti", 0.3075, 0.6376, 0.7641], ["Ti", 0.6436, 0.2903, 0.813], ["O", 0.9619, 0.0904, 0.8476], ["O", 0.2082, 0.5322, 0.7301], ["O", 0.3109, 0.1541, 0.9619], ["Ti", 0.4711, 0.6531, 0.9316], ["O", 0.0091, 0.8587, 0.9097], ["Sc", 0.5234, 0.8609, 0.7051], ["Sc", 0.6705, 0.486, 0.933], ["O", 0.8539, 0.8361, 0.7193], ["O", 0.3357, 0.6772, 0.6752], ["Ti", 0.4809, 0.6812, 0.8229], ["O", 0.5026, 0.0026, 0.6728], ["Sc", 0.8303, 0.3629, 0.8704], ["Ti", 0.3082, 0.0401, 0.8319], ["Ti", 0.8388, 0.9262, 0.8191], ["O", 0.1711, 0.3396, 0.6729], ["Ti", 0.0365, 0.7551, 0.8699], ["Ti", 0.3983, 0.9751, 0.7597], ["Sc", 0.5057, 0.1683, 0.6993], ["O", 0.0204, 0.4582, 0.8488], ["Ti", 0.7636, 0.4787, 0.7525], ["O", 0.5219, 0.6895, 0.7262], ["Sc", 0.325, 0.4856, 0.6993], ["O", 0.5021, 0.0307, 0.9625], ["O", 0.325, 0.0044, 0.9139], ["O", 0.0439, 0.7263, 0.829], ["O", 0.7311, 0.9672, 0.736], ["O", 0.4759, 0.3107, 0.9175], ["O", 0.9864, 0.4916, 0.9622], ["O", 0.6657, 0.8165, 0.9598], ["O", 0.6873, 0.7469, 0.8025], ["O", 0.3537, 0.1681, 0.6732], ["O", 0.6899, 0.2985, 0.7292], ["Sc", 0.1345, 0.6633, 0.7079], ["O", 0.3326, 0.7995, 0.7371], ["O", 0.5163, 0.522, 0.8377], ["O", 0.9907, 0.9725, 0.9615], ["O", 0.0923, 0.8123, 0.7348], ["O", 0.8371, 0.177, 0.6725], ["O", 0.7492, 0.4518, 0.8371], ["O", 0.164, 0.8465, 0.963], ["O", 0.7633, 0.0396, 0.7989], ["O", 0.8371, 0.1788, 0.9618], ["O", 0.5011, 0.5101, 0.6721], ["O", 0.1454, 0.8251, 0.6749], ["O", 0.8473, 0.9706, 0.9068], ["Ti", 0.8195, 0.8324, 0.9328], ["Ti", 0.853, 0.3511, 0.7009], ["O", 0.804, 0.3415, 0.786], ["O", 0.668, 0.8403, 0.6732], ["O", 0.5697, 0.0651, 0.9022], ["O", 0.6654, 0.6605, 0.91], ["O", 0.352, 0.3587, 0.7298], ["Ti", 0.1608, 0.9763, 0.9368], ["Sc", 0.7015, 0.7774, 0.7559], ["Sc", 0.976, 0.5225, 0.809], ["O", 0.1575, 0.6196, 0.7844], ["O", 0.58, 0.3909, 0.7827], ["O", 0.6553, 0.326, 0.964], ["O", 0.4482, 0.7697, 0.9051], ["O", 0.6829, 0.3267, 0.6725], ["Ti", 0.0044, 0.0197, 0.8795], ["O", 0.6885, 0.1841, 0.8417], ["O", 0.8175, 0.6601, 0.961], ["O", 0.8829, 0.6143, 0.7808], ["Ti", 0.5205, 0.158, 0.9309], ["Ti", 0.4322, 0.3931, 0.8028], ["Ti", 0.5979, 0.9919, 0.8219], ["O", 0.9936, 0.3692, 0.9041], ["O", 0.3557, 0.6613, 0.9619], ["O", 0.4428, 0.2329, 0.8299], ["O", 0.3592, 0.1024, 0.7385]]}, "definitions": "The barrier for holes is the channel's valence edge less the insulator's, and that for electrons is the insulator's conduction edge less the channel's. By our own rule, the glass's valence edge passes over one filled level for every 20 anions, which in oxides usually puts it 0.2 to 0.7 eV under the highest, and with nitrogen can put it further. Its conduction edge passes over up to as many empty levels that are spread over fewer than ten atoms.", "run_times": ["r²SCAN and HSE06 on the channel's crystal (8 atoms): 8 s on 16 vCPUs (Intel Xeon).", "melt, quench and vibrations of the glass with PET-MAD, 6 runs (112 atoms): 1,436 to 2,249 s each on 4 vCPUs (AMD EPYC, Intel Xeon).", "r²SCAN relaxation of the glass in the DFT code, 6 runs (112 atoms): 162 to 376 s each on 16 vCPUs (AMD EPYC, Intel Xeon).", "levels of the glass in the DFT code, once with HSE06 and twice with dielectric-dependent PBE0, 6 runs (112 atoms): 349 to 673 s each on 16 vCPUs (AMD EPYC, Intel Xeon).", "melt and quench of the insulator on the channel with PET-MAD, 10 runs (278 atoms): 983 to 1,704 s each on 16 vCPUs (AMD EPYC, Intel Xeon).", "r²SCAN relaxation of the stack in the DFT code, 10 runs (374 atoms): 190 to 573 s each on 16 vCPUs (AMD EPYC, Intel Xeon)."]}